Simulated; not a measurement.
{"step": "CH2C(CH)N* → CHC(CH)N* + H*", "face": "CoSi₂(110)", "about": "Part of a network of reactions for the thermal atomic layer deposition of CoSi2 on itself. The slab was cut from the crystal at rev-vdW-DF2's lattice (a = 5.349 Å), and is 7.6 Å thick, with its lowest 60% of atoms held and Co and Si outermost. In rev-vdW-DF2 its surface energy is 16% above that of the lowest face that was tried, (111), at chemical potentials midway between those of the film's equilibria with its two neighbouring solids. In rev-vdW-DF2's tests of this slab with Cl, CO and an adatom, a finer k-mesh than the energies' moved an energy of adsorption by up to 0.03 eV (1.8%), a wider cell (where the site was the same) by 0.02 eV (1.3%), and more held layers by 0.03 eV (1.8%), where the percentages are of those energies' mean size.", "method": "Plane-wave PAW DFT in our DFT code. rev-vdW-DF2 made the structures and vibrations, from starts that learned potentials proposed, and r²SCAN+rVV10, optB88-vdW and RPBE are single points on those structures. optB88-vdW is close kin to rev-vdW-DF2, so their agreement shows little, and RPBE has no dispersion, so it binds large fragments too weakly. A star marks what is adsorbed. Each fragment is alone in its cell on a clean face, where a film that grows is crowded and rough. Energies are electronic, with no zero-point energy unless they say so. The slab is Co30Si60, with its lowest 54 atoms held, in a cell of 1.21 nm² by 22.5 Å, with a dipole correction. Its k-mesh is 2×2 shifted for structures and 3×3 shifted for energies, which are extrapolated from a Gaussian smearing of 0.2 eV. Each energy had a search for lower electronic states. rev-vdW-DF2's also tested for a magnet, and the other methods have spin only where it found one. Wavenumbers are with the slab held still, so by the reduced mass the stretch of a bond to one of its atoms is too low, by up to about half where that atom is much the lighter. Reactants and products are each at their lowest found, and apart, from runs that aren't among those timed here. Atoms count as bonded within 1.22 times the sum of their covalent radii plus 0.1 Å, and hollows of different stacking aren't told apart.", "search": "The learned potential PET-MAD began 18 scans and 40 guesses with the bonds half made, and refined the lowest, which it also tried at 24 other places. Another learned potential climbed from 32 copies of the lowest tops. DFT tried 2 of the lowest paths, and a lower one may exist. Moves between sites and conformers are taken to be faster than the step. One calculator jumped between all these structures, which is the likely cause of any warning on its trajectory's energy.", "known_errors": ["Against 15 barriers of small molecules on Ru, Rh, Ir and NiAl, derived from measurements (three are those of functionals that match molecular beams, one of them RPBE), the mean absolute error was 0.41 eV (46% of the mean size) in rev-vdW-DF2, 0.50 (55%) in r²SCAN+rVV10, 0.35 (39%) in optB88-vdW and 0.16 (18%) in RPBE. On average rev-vdW-DF2 put the 7 from the gas 0.56 eV (77%) too low, the 5 splittings on the surface 0.29 eV (31%) too low and the 3 recombinations 0.28 eV (22%) too high. In rev-vdW-DF2, 29 differences between them of over 0.2 eV (0.87 on average) were 58% off, and 86% had the right sign. So rev-vdW-DF2 missed our pass mark (0.2 eV and 25%, with differences under 50% off and 85% right in sign). RPBE met it. Trends between faces are barely tested. No measured case had a halogen, a precursor or a large ligand, or was on Mo or a silicide.", "A random 162 steps were searched again on PET-MAD alone, about three times as hard and from another seed. In rev-vdW-DF2 its top was over 0.1 eV lower (about 14% of a typical barrier) in 24, and that much higher in 11. Only 10 of the lower ones were converged saddles that lead to the products, and those were at most 0.5 eV lower.", "As a test of the program alone, VASP made r²SCAN+rVV10 single points on the same structures for 1099 steps of smaller fragments without spin. Its barriers differed from our DFT code's by a mean 0.004 eV (0.6% of their mean size), and by at most 0.03."], "outcome": "The top is a saddle that was converged on DFT's forces, with a negative curvature along its mode. DFT relaxations from its two sides gave the structures before and after it. Those could stop at 0.05 eV/Å, so either may be a shelf and no true minimum.", "top_above_the_reactants_eV": {"rev-vdW-DF2": 0.62, "r²SCAN+rVV10": 0.67, "optB88-vdW": 0.66, "RPBE": 0.68, "range": "0.06 eV, 9% of their mean size (0.05 eV without RPBE)"}, "reaction_energy_eV": {"rev-vdW-DF2": 0.32, "r²SCAN+rVV10": 0.28, "optB88-vdW": 0.33, "RPBE": 0.36, "range": "0.08 eV, 25% of their mean size (0.05 eV without RPBE)", "signs": "agree"}, "rates": {"about": "By transition-state theory, at kT/h over the highest in free energy of the top and the two sides, with no tunnelling, diffusion or count of equivalent paths. Where two fragments meet, a constant is per site, and is to be multiplied by both coverages. The adsorbate's atoms vibrate harmonically on a rigid slab, with imaginary modes and those under 50 cm⁻¹ raised to that, which understates the entropy of what is loosely bound.", "°C": [200, 300, 400], "forward": {"rev-vdW-DF2_zero_point_change_to_the_top_eV": -0.14, "rev-vdW-DF2_prefactor_over_the_top_at_300_°C_per_s": "1.0e+13", "log10_rate_constant_per_s": {"rev-vdW-DF2": [7.8, 8.8, 9.5], "r²SCAN+rVV10": [7.3, 8.4, 9.1], "optB88-vdW": [7.4, 8.4, 9.2], "RPBE": [7.2, 8.3, 9.0], "range": [0.6, 0.5, 0.5], "range_without_RPBE": [0.5, 0.4, 0.4]}}, "backward": {"rev-vdW-DF2_zero_point_change_to_the_top_eV": -0.02, "rev-vdW-DF2_prefactor_over_the_top_at_300_°C_per_s": "1.1e+13", "log10_rate_constant_per_s": {"rev-vdW-DF2": [9.9, 10.5, 10.9], "r²SCAN+rVV10": [9.1, 9.8, 10.3], "optB88-vdW": [9.6, 10.3, 10.7], "RPBE": [9.8, 10.4, 10.9], "range": [0.8, 0.7, 0.6], "range_without_RPBE": [0.8, 0.7, 0.6]}}}, "in_rev-vdW-DF2": {"apart": {"CH2C(CH)N*": "C to 1 Co and 1 Si (×2); N to 2 Si", "CHC(CH)N*": "C to 1 Co and 1 Si (×2); N to 2 Si", "H*": "H to 1 Co and 1 Si"}, "along_the_path": {"before": {"eV_against_the_top_on_the_structures_mesh": -0.62, "parting_C4–H5_Å": 1.14, "bonded": "C to 1 Co and 1 Si (×2); N to 2 Si"}, "top": {"eV_against_the_top_on_the_structures_mesh": 0.0, "parting_C4–H5_Å": 1.82, "bonded": "C to 1 Co and 1 Si (×2); H to 1 Co; N to 2 Si"}, "after": {"eV_against_the_top_on_the_structures_mesh": -0.27, "parting_C4–H5_Å": 2.91, "bonded": "C to 1 Co and 1 Si (×2); H to 1 Co and 1 Si; N to 2 Si"}}, "at_the_top": {"bonds_to_the_slab_Å": {"C1–Si(s)": [1.88], "C1–Co(s)": [2.04], "C4–Si(s)": [1.9], "C4–Co(s)": [2.06], "H5–Co(s)": [1.5], "N7–Si(s)": [1.84, 1.84]}, "own_bonds_Å": {"C1–H2": 1.1, "C1–C3": 1.49, "C3–C4": 1.49, "C4–H6": 1.1, "C3–N7": 1.32}, "bader_charge_e": -2.73, "bader_charges_e": {"C1": -0.86, "H2": 0.07, "C3": 0.56, "C4": -0.75, "H5": -0.08, "H6": 0.07, "N7": -1.73}, "work_function_eV": {"clean": 5.09, "with_it": 4.77}, "d_band_centre_of_the_bonded_atoms_when_clean_eV": -1.17, "largest_move_of_a_slab_atom_Å": 0.17, "wavenumbers_cm-1": "630i 282 330 351 376 441 477 541 581 604 703 759 806 902 1034 1101 1155 1373 1907 2988 3003", "structure_Å": "C1 0.00 0.00 1.35; H2 -0.29 -0.40 2.34; C3 1.00 1.10 1.33; C4 2.46 0.81 1.39; H5 3.48 2.30 1.59; H6 2.83 0.44 2.35; N7 0.61 2.30 0.94; Co(s) -1.59 0.17 0.09; Si(s) 0.34 -1.30 0.04; Co(s) 3.61 1.97 0.13; Si(s) 3.00 -0.31 -0.04; Si(s) -0.95 2.34 -0.05; Si(s) 1.76 3.29 -0.09"}}, "run_times": ["a search for a fragment's poses with the learned potential PET-MAD (97 atoms): 937 s on 16 vCPUs (Intel Xeon).", "a search for a step's saddles with the learned potential PET-MAD (97 atoms): 837 s on 16 vCPUs (Intel Xeon).", "rev-vdW-DF2 search for a saddle and its ends in our DFT code, with the learned potential PET-MAD choosing the steps (97 atoms): 640 s on 16 vCPUs (AMD EPYC).", "rev-vdW-DF2 relaxation of a slab in our DFT code (90 atoms): 25 s on 16 vCPUs (AMD EPYC).", "rev-vdW-DF2 single point on a slab in our DFT code, with a search for lower electronic states, 3 runs (90 to 97 atoms): 28 to 345 s each on 16 vCPUs (AMD EPYC, Intel Xeon).", "r²SCAN+rVV10 single point on a slab in our DFT code, with a search for lower electronic states, 2 runs (90 to 97 atoms): 208 to 234 s each on 16 vCPUs (Intel Xeon).", "optB88-vdW single point on a slab in our DFT code, with a search for lower electronic states, 2 runs (90 to 97 atoms): 46 to 64 s each on 16 vCPUs (Intel Xeon).", "RPBE single point on a slab in our DFT code, with a search for lower electronic states, 2 runs (90 to 97 atoms): 50 to 57 s each on 16 vCPUs (AMD EPYC, Intel Xeon).", "searches for saddles and their ends with a learned potential, and not DFT (97 atoms): 13 s on one shared H100.", "rev-vdW-DF2 force constants of an adsorbate by finite differences in our DFT code, 2 runs (97 atoms): 705 to 1,255 s each on 16 vCPUs (AMD EPYC, Intel Xeon)."]}